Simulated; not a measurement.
{"formula": "C10H10Br6N2O2U", "space_group": "P-1", "property": "refractive index and optical absorption", "method": {"name": "r²SCAN with spin–orbit coupling, by independent particles, with the shift that would give HSE06's gap without the coupling, and without excitons, local fields or phonons", "program": "dft", "known_error": "In our tests it missed 15 measured gaps of compounds of Tl, Pb or Bi by 0.4 eV on average, mostly too low, and eight refractive indices were 4% too high."}, "notes": ["Each transition is smeared by 0.1 eV, which limits how well an onset is placed.", "The onsets rest on HSE06's gap, which is too narrow in such crystals, and leave out excitons, which lower a real edge and so take back much of that error, or reverse it. In our two tests, that gap lay 0.3 and 0.4 eV above the measured edge of absorption.", "The remaining notes are on the crystal's structure and ground state.", "In a crystal of molecules, the gap in r²SCAN+rVV10 was typically 35 to 45% narrower than by G₀W₀ in our tests.", "With spin–orbit coupling a gap in r²SCAN+rVV10 is usually too narrow, so it needn't be nearer the real one than the gap without."], "values": {"refractive_index_at_long_wavelengths": 1.8, "electronic_permittivity": 3.24, "refractive_index_at_589_nm": 1.85, "refractive_index_at_589_nm_by_polarisation": {"at 26° from a": 1.69, "at 47° from b": 1.85, "at 44° from b": 2.0}, "birefringence_at_long_wavelengths": 0.281, "birefringence_at_589_nm": 0.312, "abbe_number": 21, "onset_of_direct_absorption_at_1_per_μm_eV": 3.46, "onset_above_band_gap_eV": 0.05, "onset_of_direct_absorption_at_10_per_μm_eV": 4.38, "direct_absorption_at_589_nm_per_μm": 0, "efficiency_of_an_ideal_solar_cell_0.5_μm_thick_by_direct_absorption_percent": 1.4}, "structure": {"cell": {"a": 7.086, "b": 7.99, "c": 9.318, "alpha": 90.46, "beta": 105.55, "gamma": 107.79}, "sites": [["N", "2i", 0.454, 0.2464, 0.7884], ["H", "2i", 0.124, 0.2476, 0.4581], ["H", "2i", 0.2516, 0.0413, 0.6333], ["H", "2i", 0.341, 0.5443, 0.0603], ["H", "2i", 0.4528, 0.3199, 0.2195], ["H", "2i", 0.498, 0.8409, 0.1429], ["U", "1a", 0, 0, 0], ["C", "2i", 0.2388, 0.2979, 0.5646], ["C", "2i", 0.3075, 0.1832, 0.6584], ["C", "2i", 0.3257, 0.478, 0.6092], ["C", "2i", 0.4599, 0.5805, 0.1664], ["C", "2i", 0.4771, 0.5405, 0.7451], ["O", "2i", 0.1855, 0.2038, 0.9889], ["Br", "2i", 0.2195, 0.816, 0.8809], ["Br", "2i", 0.2372, 0.9864, 0.2917], ["Br", "2i", 0.2479, 0.6411, 0.4821]], "relaxed_in": "r²SCAN+rVV10", "starting_structure": "a measured one from the Crystallography Open Database"}, "ground_state": {"method": "r²SCAN+rVV10", "program": "dft", "energy_above_hull_meV_per_atom": 193, "magnetic_order": "none"}, "notes_on_the_results": {"notes": ["Every transition is moved up by 1.33 eV, which without the coupling would make the least direct gap 3.69 eV, as in HSE06. The coupling narrows r²SCAN's least direct gap by 0.23 eV, to 2.13 eV, which the shift makes 3.46 eV. It narrows r²SCAN's band gap by 0.24 eV, and the same change turns the 3.65 eV in HSE06 into 3.41 eV.", "Some polarisation reaches 1 per μm at 3.46 eV, and at 4.41 eV all of them do, a spread of 0.95 eV. The first polarisation lies at 31° from c and the last at 45° from b, 87° apart.", "Up to 10 eV, the mean ε₂, smoothed by 0.1 eV, has peaks of 0.73 at 3.9 eV, 2.8 at 5.7 eV, 2.7 at 7.1 eV and 2.7 at 9.2 eV.", "Without the coupling, by the same functional and shift, absorption would reach 1 per μm at 3.75 eV, which is 0.10 eV above its band gap of 3.65 eV; the spread between polarisations would be 0.81 eV; the index at 589 nm would be 1.85; the Abbe number would be 21.4; a film's efficiency would be 0.4%.", "Local fields, which are strong in a molecule or a molecular ion, would lower the index most along its bonds, and can halve the birefringence, though they hardly changed a carbonate's. With an empty 5f shell, the real absorption can begin far under HSE06's gap. UO₃'s begins about 1 eV under it (Wei et al., Chem. Sci. 16, 6744, 2025), and uranyl salts absorb from 2.5 eV (Skrodzki et al., Sci. Rep. 8, 11629, 2018), though our HSE06 gives UO₂F₂ a gap of 5.0 eV. r²SCAN misplaces the f levels of uranium, so the transitions from or to them are unreliable.", "A uranyl group also absorbs light from about 2.5 eV (Skrodzki et al., 2018, Sci. Rep. 8, 11629), by an excitation within the group, which a band gap leaves out.", "HSE06's own gap with the coupling is 3.30 eV, where this spectrum takes 3.41."]}, "run_times": {"this_property": ["r²SCAN single point, 2 runs (31 atoms): 8 s (24 k-points) and 31 s (90 k-points) on 16 vCPUs (Intel Xeon).", "r²SCAN single point with band energies, 2 runs (31 atoms, 24 k-points): 14 s (bands at 46 k-points) and 30 s (bands at 94 k-points) on 16 vCPUs (Intel Xeon).", "HSE06 single point with band energies (31 atoms, 24 k-points, bands at 5 k-points): 3.8 min on 32 vCPUs (Intel Xeon).", "r²SCAN+SOC single point with band energies (31 atoms, 24 k-points, with a search for the band edges over many further k-points): 20 s on 16 vCPUs (AMD EPYC).", "r²SCAN+SOC single point with independent-particle optics (31 atoms, 36 k-points, 288-point k-mesh for the optics, 224 empty bands): 39 min on 32 vCPUs (Intel Xeon).", "r²SCAN single point with independent-particle optics, 2 runs (31 atoms, 176 bands): 32 s (40 k-points, k·p interpolation between the k-points) and 37 s (36 k-points, 288-point k-mesh for the optics) on 16 vCPUs (AMD EPYC).", "Together these used 23 vCPU-hours."]}}